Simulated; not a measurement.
{"formula": "Zr2TiNi3PdAs4", "space_group": "Pm", "property": "Seebeck coefficient against doping and temperature", "of": {"carriers": "holes"}, "method": {"name": "Boltzmann equation at a constant relaxation time, on HSE06's bands with spin–orbit coupling, as our own script fitted them to its levels and r²SCAN's", "program": "The DFT code and BoltzTraP2 26.3.1", "known_error": "In our tests on five undoped semimetals at 300 K, it had the wrong sign in two, and missed the measured coefficients by 8 to 79 μV/K, while it gave another, Fe₂VAl, a false gap of about 1 eV. In later tests with the DFT code on ScAs and WSi₂, whose bands overlap by over 1 eV, it had the right signs, and missed their small coefficients by up to 7 μV/K. Our only test on a doped crystal whose bands overlap by over 0.1 eV in r²SCAN was Cu₃SbSe₄, which is really a semiconductor, and there it missed measured coefficients by up to 370 μV/K."}, "notes": ["BoltzTraP2 interpolated the bands from 650 k-points that symmetry leaves distinct, and misses further points near the edges by about 3 meV.", "Each mass is that of one parabolic band with as many holes and the same conductivity or Seebeck coefficient. Those are of the holes alone, and count the undoped crystal's own among them.", "The values without an axis are for grains of all orientations side by side. In so low a symmetry the axes are the conductivity's principal ones, which are found anew at each doping and temperature.", "While one sign of carrier conducts, the coefficient depends on how the relaxation time changes with energy, and not on its length. The second set of values has scattering in proportion to the density of states, which in doped crystals missed measurements by more, nearly always falling short, and sometimes had the wrong sign. Among undoped semimetals it had the measured sign in CoSi, NbP, NbAs, TaAs and ScAs, but on r²SCAN's bands not in Fe₂VAl.", "Doping only moves the Fermi level in the static crystal's bands, which is crude at 10²¹ per cm³. Phonon drag and polarons are left out, and whether the crystal can be so doped or so heated isn't calculated."], "caution": "Some of these results are doubtful; see the notes after them.", "structure": {"cell": {"a": 6.405, "b": 3.796, "c": 7.298, "beta": 90.18}, "sites": [["Zr", "1a", 0, 0, 0], ["Zr", "1b", 0.0662, 0.5, 0.3854], ["Ti", "1a", 0.5127, 0, 0.879], ["Ni", "1a", 0.9056, 0, 0.634], ["Ni", "1b", 0.1541, 0.5, 0.7501], ["Ni", "1b", 0.6891, 0.5, 0.1284], ["Pd", "1a", 0.392, 0, 0.2661], ["As", "1a", 0.2934, 0, 0.5959], ["As", "1a", 0.7739, 0, 0.322], ["As", "1b", 0.304, 0.5, 0.0513], ["As", "1b", 0.7734, 0.5, 0.7946]], "relaxed_in": "r²SCAN", "starting_structure": "a calculated one from the Open Quantum Materials Database"}, "values": {"net_doping_per_cm3": [1e+18, 1e+19, 1e+20, 1e+21], "seebeck_coefficient_microvolt_per_K": {"300 K": [1, 1, 5, 25], "600 K": [-6, -5, 2, 35], "900 K": [-12, -12, -5, 32]}, "seebeck_coefficient_with_scattering_by_density_of_states_microvolt_per_K": {"300 K": [15, 15, 12, -4], "600 K": [12, 12, 9, -2], "900 K": [14, 14, 12, 2]}, "seebeck_coefficient_by_axis_microvolt_per_K": {"best conducting": {"300 K": [6, 6, 9, 37], "600 K": [14, 15, 22, 54], "900 K": [24, 25, 31, 56]}, "second": {"300 K": [-7, -7, -4, 12], "600 K": [-33, -32, -26, 14], "900 K": [-57, -57, -52, 4]}, "third": {"300 K": [3, 4, 11, -4], "600 K": [-13, -12, -2, -11], "900 K": [-35, -34, -28, -22]}}, "conductivity_over_relaxation_time_1e18_per_ohm_m_s": {"300 K": [20, 20, 20, 30], "600 K": [22, 22, 22, 30], "900 K": [25, 25, 25, 30]}, "conductivity_over_relaxation_time_by_axis_1e18_per_ohm_m_s": {"best conducting": {"300 K": [29, 29, 30, 54], "600 K": [32, 32, 33, 55], "900 K": [38, 38, 38, 55]}, "second": {"300 K": [20, 20, 20, 22], "600 K": [21, 21, 21, 21], "900 K": [24, 24, 23, 21]}, "third": {"300 K": [10, 10, 10, 14], "600 K": [12, 12, 12, 13], "900 K": [14, 14, 14, 13]}}, "undoped_seebeck_coefficient_microvolt_per_K": {"300 K": 1, "600 K": -6, "900 K": -13}, "undoped_seebeck_coefficient_with_scattering_by_density_of_states_microvolt_per_K": {"300 K": 15, "600 K": 12, "900 K": 14}, "undoped_seebeck_coefficient_by_axis_microvolt_per_K": {"best conducting": {"300 K": 6, "600 K": 14, "900 K": 24}, "second": {"300 K": -7, "600 K": -33, "900 K": -57}, "third": {"300 K": 3, "600 K": -13, "900 K": -35}}, "undoped_conductivity_over_relaxation_time_1e18_per_ohm_m_s": {"300 K": 20, "600 K": 22, "900 K": 25}, "undoped_conductivity_over_relaxation_time_by_axis_1e18_per_ohm_m_s": {"best conducting": {"300 K": 29, "600 K": 32, "900 K": 38}, "second": {"300 K": 20, "600 K": 21, "900 K": 24}, "third": {"300 K": 10, "600 K": 12, "900 K": 14}}, "undoped_carriers_of_each_sign_per_cm3": {"300 K": 1.9e+20, "600 K": 2.5e+20, "900 K": 3.8e+20}, "fermi_level_below_the_valence_band_top_eV": {"300 K": [0.17, 0.17, 0.19, 0.36], "600 K": [0.18, 0.18, 0.2, 0.36], "900 K": [0.19, 0.19, 0.2, 0.35]}, "conductivity_mass_in_electron_masses": {"300 K": [0.55, 0.55, 0.58, 0.96], "600 K": [0.65, 0.65, 0.68, 1.0], "900 K": [0.81, 0.81, 0.84, 1.1]}, "seebeck_mass_in_electron_masses": {"300 K": [0.71, 0.71, 0.72, 0.95], "600 K": [0.76, 0.76, 0.77, 0.84], "900 K": [0.8, 0.8, 0.8, 0.78]}, "highest_power_factor_over_relaxation_time_1e10_W_per_m_K2_s": {"300 K": 1.9, "600 K": 3.5, "900 K": 3.1}, "doping_at_that_power_factor_per_cm3": {"300 K": 1e+21, "600 K": 1e+21, "900 K": 1e+21}, "seebeck_coefficient_at_that_power_factor_microvolt_per_K": {"300 K": 25, "600 K": 35, "900 K": 32}, "overlap_of_these_bands_eV": 0.34}, "ground_state": {"method": "r²SCAN", "program": "dft", "energy_above_hull_meV_per_atom": 28, "magnetic_order": "none"}, "notes_on_the_results": {"notes": ["The bands are r²SCAN's, corrected by a fit to HSE06's own levels at 69 k-points. Near the edges the fit misses a point that is left out of it by about 27 meV, on average.", "The bands have an overlap of 0.34 eV, against an overlap of 0.24 eV in r²SCAN with spin–orbit coupling. A narrow gap or an overlap can change much with the method, and these results with it.", "Within 0.3 eV of their top, the valence bands have maxima at the zone-boundary point k = (0.5, 0, 0) (one valley) and at a point near k = (0.38, 0, −0.46) (2 valleys, 0.25 eV lower). Here k is in the reciprocal axes of the conventional cell. Valleys with a barrier of under 15 meV between them count as one.", "If the real crystal has a gap, even HSE06 may leave it too narrow or closed, since the structure was relaxed without one, which can move the bonds that set it.", "The undoped crystal's own electrons and holes change the coefficient by 10 μV/K or more up to 10²⁰ per cm³ at 300 K, up to 10²¹ at 600 K and up to 10²¹ at 900 K, and the second set's often at heavier doping and lower temperature too. Those values, of which some even have their sign reversed, hang on the overlap, and on giving electrons and holes the same relaxation time.", "The undoped values hang on the overlap, and the coefficient above all on the assumption that electrons and holes have the same relaxation time. At 600 and 900 K the two sets disagree even in its sign, so the bands alone don't settle it.", "The highest power factor is sought among the dopings of 10¹⁷ to 10²¹ per cm³ that give the coefficient the carriers' own sign, and leave the Fermi level within 0.5 eV of the overlap. At 300, 600 and 900 K it is still rising at one of those limits. At 300, 600 and 900 K its coefficient is under 100 μV/K in size, so the carriers' own conduction of heat would leave a poor thermoelectric."]}, "run_times": {"this_property": ["r²SCAN+SOC single point with band energies, 13 runs (11 atoms, 288 k-points): from 59 s (bands at 75 k-points) to 3.7 min (bands at 85 k-points) on 16 vCPUs, summing to 27 min.", "Gaussian-process model of a hybrid's correction to the bands, 5 runs: 3 to 5 s each on 4 vCPUs (AMD EPYC), summing to 18 s.", "HSE06+SOC single point with band energies, 9 runs (11 atoms, 45 k-points, bands at 6 k-points, light settings): 83 s to 3.5 min each on 32 vCPUs, summing to 24 min.", "BoltzTraP2, band interpolation and Boltzmann transport (11 atoms, 18 bands, 650 irreducible k-points): 40 s on 4 vCPUs (AMD EPYC).", "BoltzTraP2, band interpolation and search for valleys (11 atoms, 18 bands, 650 irreducible k-points): 24 s on 4 vCPUs (AMD EPYC).", "Together these used 20 vCPU-hours."]}}